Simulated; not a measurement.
{"formula": "Li6BeO4", "space_group": "P6_3mc", "property": "effective masses", "method": {"name": "r²SCAN without spin–orbit coupling or phonons, as the bare bands' conductivity masses, averaged over each edge's carriers at 300 K", "program": "The DFT code and BoltzTraP2 26.3.1", "known_error": "We have no test on bands as narrow as its holes', whose masses depend strongly on the functional, and whose real carriers often hop as small polarons, while in our tests the electrons' masses of 12 semiconductors were 8% off HSE06's."}, "notes": ["A carrier's mass is the harmonic mean over directions.", "The distance to the next band is the least at one k-point, among the states within 0.1 eV of the edge.", "The remaining notes are on the crystal's structure and ground state.", "The gap in r²SCAN is typically 20 to 30% too narrow, by our tests."], "values": {"electron_mass_mₑ": 1.0, "electron_masses_by_direction_mₑ": {"in the ab plane": 0.88, "along c": 1.5}, "electron_density_of_states_mass_mₑ": 1.0, "effective_density_of_conduction_states_at_300_K_per_cm3": 2.6e+19, "conduction_bottom_at": "Γ", "distance_to_the_next_conduction_band_eV": 1.47, "hole_mass_mₑ": 3.5, "hole_masses_by_direction_mₑ": {"in the ab plane": 4.8, "along c": 2.3}, "hole_density_of_states_mass_mₑ": 6.4, "effective_density_of_valence_states_at_300_K_per_cm3": 4.1e+20, "valence_top_at": "Γ", "distance_to_the_next_valence_band_eV": 0.0}, "structure": {"cell": {"a": 6.282, "c": 4.886}, "sites": [["Li", "6c", 0.1431, 0.8569, 0], ["Li", "6c", 0.4619, 0.5381, 0.3312], ["Be", "2b", "1/3", "2/3", 0.7248], ["O", "2b", "1/3", "2/3", 0.059], ["O", "6c", 0.1895, 0.8105, 0.613]], "relaxed_in": "r²SCAN", "starting_structure": "a calculated one from the Alexandria database"}, "ground_state": {"method": "r²SCAN", "program": "dft", "energy_above_hull_meV_per_atom": 15, "magnetic_order": "none"}, "run_times": {"this_property": ["r²SCAN single point with band energies, 2 runs (22 atoms, 80 k-points, bands at 40 k-points): 14 to 17 s each on 4 vCPUs (Intel Xeon).", "r²SCAN single point with band energies, 3 runs (22 atoms, 80 k-points): from 7 s (bands at 141 k-points) to 12 s (bands at 320 k-points) on 16 vCPUs, summing to 31 s.", "BoltzTraP2, band interpolation and Boltzmann transport (22 atoms, 7 bands, 189 irreducible k-points): 5 s on 4 vCPUs (AMD EPYC).", "Together these used 11 vCPU-minutes."]}}